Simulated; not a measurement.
{"formula": "Ba3Y2O6", "space_group": "I4/mmm", "property": "point defect", "of": {"defect": "F on O's site", "site": ["O", "8g", 0, 0.5, 0.0826]}, "method": {"name": "HSE06 supercell at one k-point, with the atoms held where r²SCAN left them after a search in PBEsol, and corrected for its size", "program": "VASP 6.6.1, with our DFT code for the band gap and the permittivities, and pydefect 0.10.1 for the correction"}, "notes": ["Only the nearest neighbours are listed, so longer bonds may be left out.", "The remaining notes are on the crystal's structure and ground state.", "The gap in r²SCAN is typically 20 to 30% too narrow, by our tests."], "caution": "Some of these results are doubtful; see the notes after them.", "structure": {"cell": {"a": 4.374, "c": 21.475}, "sites": [["Ba", "2a", 0, 0, 0], ["Ba", "4e", 0, 0, 0.1828], ["Y", "4e", 0, 0, 0.3987], ["O", "4e", 0, 0, 0.3001], ["O", "8g", 0, 0.5, 0.0826]], "relaxed_in": "r²SCAN", "starting_structure": "a calculated one from the Materials Project"}, "values": {"host_band_gap_eV": 3.99, "stable_charges": [1, 0], "further_charges_may_be_stable": true, "transition_levels": [{"charges": "+1/0", "above_valence_band_eV": 3.74, "below_conduction_band_eV": 0.24}]}, "ground_state": {"method": "r²SCAN", "program": "our DFT code", "energy_above_hull_meV_per_atom": 48, "magnetic_order": "none"}, "notes_on_the_results": {"notes": ["Charges from +1 to −1 were calculated, in a supercell of 55 atoms whose images lie 9.8 Å apart. There, at one mean-value k-point, away from Γ, VASP relaxed ten defect structures with PBEsol, and then, with r²SCAN, the best at each charge that the defect held. A relaxation stops, often at its first step in the second functional, once it is predicted to gain under 4 meV more in the first or 8 meV in the second, and that gain is counted. One that runs out of steps may have up to 50 meV left. The size correction (after Kumagai and Oba) uses a static permittivity of 21 to 59 by axis. Of two sites it is on the one that is lowest at a charge of +1, by 0.27 eV in PBEsol. Its other charges were started only there, and on another site its levels may differ.", "VASP then ran HSE06 on two of the defect's structures and on the perfect cell, with the atoms held. Those are the states that were stable in r²SCAN or might become so, and the hybrid hasn't tested any other charge. The valence-band top is the perfect cell's highest level, moved by r²SCAN's step from its k-point to the true top, and the gap of 4.0 eV is HSE06's by our DFT code.", "As the Fermi level rises through the gap, the defect's charge goes from +1 to 0. (+1/0) lies 3.74 eV above the valence-band top and 0.24 eV below the conduction-band bottom. No negative state was found to be stable in the gap (but no starting structure put a second electron into the first one's distortion).", "Counting from the valence-band top, the study from r²SCAN's energies, in the same gap, has (+1/0) at 3.72 eV. That study's energy at a charge of 0 isn't plain r²SCAN's, whose self-interaction tends to spread a carrier. The trapped electron's energy is taken from its orbital, as calculated in the same structure without that carrier. Not all of that study's levels are settled.", "At a charge of +1, it has 2 Y at 2.31 Å and 2 Ba at 2.90 Å, where O had 2 Y at 2.22 Å and 2 Ba at 2.82 Å. At a charge of 0, with one unpaired electron and 56% of the atoms' spin on two Y, it has 2 Y at 2.31 Å and 2 Ba at 2.89 Å, where O had 2 Y at 2.22 Å and 2 Ba at 2.82 Å.", "At a charge of 0, HSE06 leaves a force of 1.1 eV/Å, net of any in the perfect cell, on an atom, so that state might gain up to some tenths of an eV by relaxing.", "At a charge of −1 the extra electrons spread widely from each of the search's usual starting structures that settled in PBEsol, whose conduction band lies too low. So three distorted starting structures were relaxed again at a k-point where that band lies 0.34 eV higher. None gave a settled structure with those electrons localised in the gap. A DX centre isn't ruled out.", "HSE06 often makes so wide a gap too narrow, by a few tenths of an eV or, in the widest, by over 2 eV, so levels may lie further from one edge or both than is given, and one just inside the true gap may be missed.", "The remaining notes are on the crystal's structure and ground state.", "Learned potentials relaxed some other structures of this formula and put them higher, and DFT didn't calculate them, so one may still be lower."], "on_the_method": {"known_error": "Twenty donors' levels were 0.13 eV from measured ones on average, but the eight deeper than 0.1 eV were 0.3 off and the worst 1.2."}}, "run_times": {"this_property": ["Our DFT code, r²SCAN single point (11 atoms, 64 k-points): 3 s on 4 vCPUs (AMD EPYC 9R45).", "Our DFT code, HSE06 single point (11 atoms, 64 k-points): 11 min on 16 vCPUs (AMD EPYC).", "Our DFT code, r²SCAN single point with band energies (11 atoms, 147 k-points, bands at 4 k-points): 9 s on 4 vCPUs (AMD EPYC).", "Our DFT code, r²SCAN DFPT Γ-point phonons, permittivity and Born charges with their ground state (11 atoms, 72 k-points, further k-points of its own for the field's response): 20 s on 16 vCPUs (AMD EPYC).", "pydefect, finite-size charge corrections, 14 runs: 2 to 3 s each on 4 vCPUs (AMD EPYC), summing to 33 s.", "Its runs, timed or not, include those on the perfect crystal, and the semilocal search for the defect's structures."]}}